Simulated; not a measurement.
{"formula": "CrPd3Au4", "space_group": "Immm", "property": "altermagnetism and spin splitting", "method": {"name": "r²SCAN", "program": "dft", "known_error": "Its classing of a given order agreed with a second analysis for all 137 antiferromagnets in our tests, so it is as sure as the calculated order and structure."}, "notes": ["The values leave out spin–orbit coupling.", "The remaining notes are on the crystal's structure and ground state.", "r²SCAN puts the magnetic metals Cr, Fe and Co too low in energy beside many of their compounds, so one that has been made can seem unstable, most of all where that element is among its competing phases.", "r²SCAN can give a metal moments that are too large, or that the real one lacks, and can choose the wrong order."], "values": {"is_altermagnet": false, "largest_spin_moment_within_a_sphere_μB": 3.59}, "structure": {"cell": {"a": 3.961, "b": 4.026, "c": 16.22}, "sites": [["Cr", "2a", 0, 0, 0], ["Pd", "2c", 0.5, 0.5, 0], ["Pd", "4j", 0.5, 0, 0.1209], ["Au", "4i", 0, 0, 0.2513], ["Au", "4j", 0.5, 0, 0.3802]], "relaxed_in": "r²SCAN", "starting_structure": "a guess, made by putting other elements into another crystal's structure, and relaxing or resizing it with learned potentials"}, "ground_state": {"method": "r²SCAN", "program": "dft", "energy_above_hull_meV_per_atom": 3, "magnetic_order": "antiferromagnetic"}, "notes_on_the_results": {"notes": ["In the calculated order, spins are opposed in all of the Cr–Cr pairs at 3.96 Å and in all at 4.03 Å. The real crystal's pattern can be another.", "It isn't an altermagnet, since a translation takes one spin's atoms to the other's, which makes the two spins' bands the same at every k-point. None of the orders that were searched is one."]}}